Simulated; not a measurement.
{"formula": "C11H17NO4", "space_group": "Cc", "property": "band gap", "method": {"name": "HSE06, without phonons or spin–orbit coupling, but for the values that name the coupling", "program": "dft", "known_error": "In our tests on crystals of molecules or rare-gas atoms, HSE06's gap was 2 to 4.6 eV narrower than our G₀W₀'s and 3.8 narrower than one measured band gap, though 0.3 above one edge of absorption."}, "notes": ["Coordinates of k are in the reciprocal axes of the conventional cell."], "structure": {"cell": {"a": 5.982, "b": 17.677, "c": 10.826, "beta": 91.33}, "sites": [["C", "4a", 0, 0.0138, 0], ["C", "4a", 0.0095, 0.3009, 0.8348], ["C", "4a", 0.0471, 0.0482, 0.8711], ["C", "4a", 0.1081, 0.1803, 0.2783], ["C", "4a", 0.1249, 0.3491, 0.2528], ["C", "4a", 0.178, 0.0218, 0.5783], ["C", "4a", 0.2915, 0.4455, 0.3901], ["C", "4a", 0.2956, 0.4731, 0.9404], ["C", "4a", 0.3159, 0.2266, 0.2541], ["C", "4a", 0.3463, 0.4169, 0.5235], ["C", "4a", 0.3786, 0.2271, 0.1188], ["H", "4a", -0.0328, 0.198, 0.2202], ["H", "4a", 0.0333, 0.2413, 0.6064], ["H", "4a", 0.0225, 0.457, 0.2609], ["H", "4a", 0.0549, 0.3578, 0.8053], ["H", "4a", 0.0639, 0.1844, 0.3754], ["H", "4a", 0.101, 0.0075, 0.8025], ["H", "4a", 0.1418, 0.1009, 0.8706], ["H", "4a", 0.1542, 0.264, 0.8251], ["H", "4a", 0.1462, 0.1213, 0.2578], ["H", "4a", 0.1621, 0.4575, 1.0026], ["H", "4a", 0.2161, 0.4252, 0.5912], ["H", "4a", 0.2468, 0.252, 0.061], ["H", "4a", 0.2925, 0.1205, 0.6247], ["H", "4a", 0.3343, 0.4288, 0.8744], ["H", "4a", 0.4283, 0.362, 0.5304], ["H", "4a", 0.4043, 0.1687, 0.0894], ["H", "4a", 0.4638, 0.1969, 0.4317], ["O", "4a", 0.1586, 0.096, 0.581], ["O", "4a", 0.2861, 0.3054, 0.2986], ["O", "4a", 0.329, 0.0135, 0.1309], ["O", "4a", 0.4856, 0.1708, 0.6728], ["N", "4a", 0.1255, 0.4188, 0.3039]], "relaxed_in": "r²SCAN+rVV10", "starting_structure": "a measured one from the Crystallography Open Database"}, "values": {"band_gap_eV": 6.29, "gap_type": "direct", "valence_top_at": "zone-boundary point k = (0, 1, 0)", "conduction_bottom_at": "zone-boundary point k = (0, 1, 0)", "least_direct_gap_eV": 6.29, "band_gap_with_spin_orbit_eV": 6.29}, "ground_state": {"method": "r²SCAN+rVV10", "program": "dft", "energy_above_hull_meV_per_atom": 187, "band_gap_eV": 5.16, "magnetic_order": "none"}, "notes_on_the_results": {"notes": ["The conduction bands are as low at Γ, to within 0.01 eV.", "Spin–orbit coupling doesn't change the gap in r²SCAN on this structure, and so is taken not to change HSE06's.", "The remaining notes are on the crystal's structure and ground state.", "Its volume ends 9% smaller than in the measured structure from which it began. The calculation leaves out thermal and zero-point expansion."]}, "run_times": {"this_property": ["HSE06 single point with band energies (66 atoms, 12 k-points, bands at 3 k-points): 49 s on 16 vCPUs (Intel Xeon).", "r²SCAN single point, 2 runs (66 atoms): 8 s (24 k-points) and 18 s (81 k-points) on 16 vCPUs (AMD EPYC).", "r²SCAN single point with band energies, 2 runs (66 atoms, 24 k-points): 23 s (bands at 10 k-points) and 82 s (bands at 53 k-points) on 16 vCPUs (Intel Xeon).", "r²SCAN+SOC single point with band energies (66 atoms, 24 k-points, with a search for the band edges over many further k-points): 3.5 min on 16 vCPUs (Intel Xeon).", "Together these used 1.7 vCPU-hours.", "Of these, the runs added for a study of the band edges with spin–orbit coupling (methods run: r²SCAN, r²SCAN+SOC) used 91 vCPU-minutes.", "A calculation may also rest on runs that weren't added for it."]}}